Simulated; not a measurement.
{"formula": "Mg2SiO4", "space_group": "Fd-3m", "property": "point defect", "of": {"defect": "interstitial H"}, "method": {"name": "DD-RSH-CAM supercell at one k-point, with the atoms held where r²SCAN left them after a search in PBEsol, and corrected for its size", "program": "VASP 6.6.1, with our DFT code for the band gap and the permittivities, and pydefect 0.10.1 for the correction", "known_error": "Hydrogen's levels were 0.13 eV from measured ones on average in eight semiconductors, though in wide gaps it came out deep where a shallow state is also seen."}, "notes": ["Charges from +1 to −1 were calculated, in a supercell of 84 atoms whose images lie 9.9 Å apart. There, at one mean-value k-point, away from Γ, VASP relaxed ten defect structures with PBEsol, and then, with r²SCAN, the best at each charge that the defect held. A relaxation stops, often at its first step in the second functional, once it is predicted to gain under 4 meV more in the first or 8 meV in the second, and that gain is counted. One that runs out of steps may have up to 50 meV left. The size correction (after Kumagai and Oba) uses a static permittivity of 7.5.", "Only its likeliest places were calculated, so a lower one may have been missed. Only the nearest neighbours are listed, so longer bonds may be left out.", "In our tests on nine oxides of Zn, Cd or main-group metals, DD-RSH-CAM's gap was always wider than the measured one, by 0.7 eV on average. So this gap may be too wide, and levels may lie nearer one edge or both than is given.", "The remaining notes are on the crystal's structure and ground state.", "A real form can lie above another if it is made at high pressure or temperature. DFT can also misrank two forms, as r²SCAN puts rutile above anatase, and hcp Co above bcc.", "The gap in r²SCAN is typically 20 to 30% too narrow, by our tests."], "values": {"host_band_gap_eV": 9.18, "stable_charges": [1, -1], "transition_levels": [{"charges": "+1/-1", "above_valence_band_eV": 6.55, "below_conduction_band_eV": 2.63}]}, "structure": {"origin_choice": 2, "cell": {"a": 8.061}, "sites": [["Mg", "16c", 0, 0, 0], ["Si", "8b", 0.375, 0.375, 0.375], ["O", "32e", 0.2558, 0.2558, 0.2558]], "relaxed_in": "r²SCAN", "starting_structure": "a calculated one from the Materials Project"}, "ground_state": {"method": "r²SCAN", "program": "our DFT code", "energy_above_hull_meV_per_atom": 55, "magnetic_order": "none"}, "notes_on_the_results": {"notes": ["VASP then ran DD-RSH-CAM on three of the defect's structures and on the perfect cell, with the atoms held. Those are the states that were stable in r²SCAN or might become so, and the hybrid hasn't tested any other charge. The valence-band top is the perfect cell's highest level, moved by r²SCAN's step from its k-point to the true top, and the gap of 9.2 eV is DD-RSH-CAM's by our DFT code. DD-RSH-CAM's share of exact exchange falls from 100% at short range to 34% at long range, which is the inverse of the crystal's electronic permittivity, and is half way between at 0.3 Å.", "As the Fermi level rises through the gap, the defect's charge goes from +1 to −1. (+1/−1) lies 6.55 eV above the valence-band top and 2.63 eV below the conduction-band bottom. It takes more than one electron at once (negative U), and there the charge 0 lies 1.15 eV higher.", "Counting from the valence-band top, the study from r²SCAN's energies, in HSE06's gap of 7.0 eV, has (+1/−1) at 4.89 eV. That puts (+1/−1) 2.09 eV below HSE06's conduction-band bottom.", "At a charge of +1, it has 1 O at 1.02 Å. At a charge of −1, it has 2 Si at 1.56 Å.", "The remaining notes are on the crystal's structure and ground state.", "The crystal lies 55 meV per atom above another structure of this formula, a measured one (COD 9014297) in space group Pnma."]}, "run_times": {"this_property": ["Our DFT code, r²SCAN DFPT permittivity and Born charges with their ground state (14 atoms, 4×4×4 k-mesh, further k-points of its own for the field's response): 17 s on 4 vCPUs (Intel Xeon Platinum 8175M).", "Our DFT code, RPA@r²SCAN dielectric matrix at one q-point with its ground state (14 atoms, 4 k-points, 1,176 empty bands, 150 eV screening cutoff): 8 s on 16 vCPUs (AMD EPYC).", "Our DFT code, DD-RSH-CAM single point (14 atoms, 4×4×4 k-mesh): 12 s on 16 vCPUs (AMD EPYC).", "Our DFT code, DD-RSH-CAM's screened stand-in single point with band energies (14 atoms, 4×4×4 k-mesh, bands at 1 k-point): 18 s on 16 vCPUs (AMD EPYC).", "Our DFT code, r²SCAN single point (14 atoms, 4×4×4 k-mesh): 2 s on 4 vCPUs (AMD EPYC 9R45).", "Our DFT code, HSE06 single point with band energies (14 atoms, 4×4×4 k-mesh, bands at 1 k-point): 18 s on 16 vCPUs (AMD EPYC).", "Our DFT code, r²SCAN single point with band energies (14 atoms, 5×5×5 k-mesh, bands at 4 k-points): 6 s on 4 vCPUs (AMD EPYC).", "Our DFT code, r²SCAN DFPT Γ-point phonons, permittivity and Born charges with their ground state (14 atoms, 4×4×4 k-mesh, further k-points of its own for the field's response): 22 s on 4 vCPUs (AMD EPYC 9R45).", "pydefect, finite-size charge corrections, 12 runs: 2 to 3 s each on 4 vCPUs (AMD EPYC), summing to 27 s.", "Its runs, timed or not, include those on the perfect crystal, and the semilocal search for the defect's structures."]}}